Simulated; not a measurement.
{"formula": "KCeS2", "space_group": "R-3m", "property": "dielectric response", "method": {"name": "r²SCAN+rVV10 finite displacements for the vibrations and the Born charges, by forces and Berry phases, and HSE06 perturbation theory for the electronic permittivity, at 0 K, in its magnetic order", "program": "dft", "known_error": "In our tests of this method on magnetic insulators in which HSE06 gave a value, most of them with a U, the electronic permittivity was typically 5% from the measured one (12 crystals, whose mean errors reached 10%), and the static one typically 7% (15, many measured at room temperature, whose mean errors reached 21%)."}, "notes": ["The indices and the reflectance, at normal incidence, hold well below the gap and above the vibrations, and the polarisability is by Clausius and Mossotti's relation. A single permittivity is a mean over directions, and the single index and the reflectance follow from the mean electronic permittivity. The principal indices are listed lowest first, and the birefringence is their spread.", "Tensors have x along a and y in the plane of a and b, and a Born tensor is that of the atom at its site's listed position, with a row for each direction of the field.", "The listed frequencies are harmonic, at Γ and transverse, with each degenerate set given once. Stability away from Γ wasn't calculated.", "The remaining notes are on the crystal's structure and ground state.", "r²SCAN leaves the 4f electron of trivalent Ce at the Fermi level, which can make an insulator a metal. A partly filled 4f shell has several states in r²SCAN, and a calculation can end in one that is up to 0.1 eV per atom above the lowest.", "r²SCAN+rVV10 can choose the wrong magnetic order, or give one to a crystal that really has none."], "caution": "Some of these results are doubtful; see the notes after them.", "structure": {"cell": {"a": 4.219, "c": 21.747}, "sites": [["K", "3a", 0, 0, 0], ["Ce", "3b", 0, 0, 0.5], ["S", "6c", 0, 0, 0.2368]], "relaxed_in": "r²SCAN+rVV10", "starting_structure": "a calculated one from the Materials Project"}, "values": {"static_permittivity": 10.8, "electronic_permittivity": 4.32, "ionic_permittivity": 6.5, "refractive_index": 2.08, "principal_refractive_indices": [1.907, 2.159, 2.159], "birefringence": 0.252, "reflectance_below_the_gap": 0.123, "electronic_polarisability_Å3_per_formula_unit": 14.0, "static_permittivity_tensor": [[12.8, 0, 0], [0, 12.8, 0], [0, 0, 6.87]], "electronic_permittivity_tensor": [[4.66, 0, 0], [0, 4.66, 0], [0, 0, 3.64]], "born_charges_e": [{"site": "K", "mean": 1.21, "tensor": [[1.01, 0, 0], [0, 1.01, 0], [0, 0, 1.61]]}, {"site": "Ce", "mean": 3.5, "tensor": [[4.29, 0, 0], [0, 4.29, 0], [0, 0, 1.92]]}, {"site": "S", "mean": -2.36, "tensor": [[-2.65, 0, 0], [0, -2.65, 0], [0, 0, -1.77]]}], "infrared_active_frequencies_cm-1": [103, 161, 180, 226], "permittivity_that_each_adds": [0.06, 0.52, 5.36, 0.56], "other_optical_frequencies_cm-1": [196, 250], "highest_polar_longitudinal_frequency_cm-1": 298}, "ground_state": {"method": "r²SCAN+rVV10", "program": "dft", "energy_above_hull_meV_per_atom": 0, "magnetic_order": "ferromagnetic", "kind_of_order_is_decided_in_this_method": false}, "notes_on_the_results": {"notes": ["Perturbation theory here doesn't take r²SCAN with spin, so the electronic permittivity is HSE06's, on the same structure. The field's k-mesh was a little too coarse. So HSE06's response is corrected by half of the change that PBEsol+U shows from that mesh to a converged one, since HSE06's electronic permittivity changed by about that share in our tests. Uncorrected, the mean electronic permittivity is 4.29.", "Of the 6.50 that the ions add to the mean permittivity, 5.36 comes from the vibration at 180 cm⁻¹ (kinetic energy 74% S and 19% Ce), 0.56 from that at 226 cm⁻¹ (66% S and 33% Ce) and 0.52 from that at 161 cm⁻¹ (84% K). The polar vibrations' mean frequency, weighted by what each adds and taken over inverse squares, is 181 cm⁻¹.", "The lowest optical vibration's kinetic energy is 77% K and 23% Ce, and the highest one's 100% S.", "Where the gap without exact exchange is narrow or closed, as it is here, HSE06's electronic permittivity can be far off.", "The structure's symmetry forbids piezoelectricity.", "For comparison, the crystal was relaxed again and calculated wholly in PBEsol, with a U of 4 eV on Ce, without dispersion forces. Its volume there is 1.0% smaller. Its gap on the k-mesh is then 2.29 eV. That gives a mean electronic permittivity of 4.96 and a static one of 12.8, with the lowest vibration at 96 cm⁻¹. That relaxation, and any run in PBEsol with phonons or Berry phases, count in this record's times, but not in its values.", "The remaining notes are on the crystal's structure and ground state.", "The magnetic order is undecided, since the lowest states are too close to rank with confidence.", "The gap depends on the order: in r²SCAN+rVV10 and on the same k-points, another state, with opposed spins and no net moment, has a gap that is 0.07 eV wider.", "Beside the open 4f shell of trivalent Ce, the gap in r²SCAN+rVV10 usually opens at the 4f levels, and one of this size was typically a third of HSE06's in our tests."]}, "run_times": {"this_property": ["r²SCAN+rVV10 finite-difference Γ-point phonons with their ground state (4 atoms, 242 k-points, spin-polarised): 1.7 min on 16 vCPUs (AMD EPYC).", "r²SCAN+rVV10 single point with Berry-phase polarisation (4 atoms, 9×9×9 k-mesh, spin-polarised): 50 s on 4 vCPUs (AMD EPYC).", "r²SCAN+rVV10 single point with Berry-phase polarisation, 4 runs (4 atoms, 9×9×9 k-mesh, spin-polarised): 31 to 41 s each on 16 vCPUs (AMD EPYC), summing to 2.5 min.", "HSE06 single point (4 atoms, 75 k-points, spin-polarised): 35 s on 16 vCPUs (AMD EPYC).", "HSE06 DFPT permittivity and Born charges with their ground state (4 atoms, 75 k-points, spin-polarised): 4.5 min on 16 vCPUs (AMD EPYC).", "PBEsol+U single point, 12 runs (4 atoms, spin-polarised): from 4 s (49 k-points, light settings) to 87 s (108 k-points) on 4 vCPUs (AMD EPYC), summing to 5.6 min.", "PBEsol+U search for the lowest filling of the orbitals, 3 runs (4 atoms, 25 k-points, spin-polarised, light settings): 3 to 29 s each on 4 vCPUs (AMD EPYC), summing to 35 s.", "PBEsol+U single point with band energies, 4 runs (4 atoms, 392 k-points, spin-polarised): from 15 s (bands at 8 k-points) to 20 s (bands at 68 k-points) on 4 vCPUs (AMD EPYC), summing to 70 s.", "PBEsol+U DFPT permittivity and Born charges with their ground state, 2 runs (4 atoms, spin-polarised): 31 s (75 k-points) and 2.3 min (196 k-points, 256-point k-mesh for the field's response in a reduced basis, 672-point k-mesh for the sum of the electric susceptibility) on 4 vCPUs (AMD EPYC).", "PBEsol+U relaxation (4 atoms, 108 k-points, spin-polarised, 5 steps): 23 s on 4 vCPUs (AMD EPYC).", "PBEsol+U DFPT Γ-point phonons, permittivity and Born charges with their ground state (4 atoms, 196 k-points, 256-point k-mesh for the field's response in a reduced basis, 672-point k-mesh for the sum of the electric susceptibility, spin-polarised): 1.7 min on 16 vCPUs (AMD EPYC).", "Together these used 3.7 vCPU-hours."]}}